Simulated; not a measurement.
{"formula": "Hf2PdZnGe2", "space_group": "Pmc2_1", "property": "plasma frequency and Fermi velocity", "method": {"name": "r²SCAN", "program": "The DFT code and BoltzTraP2 26.3.1", "known_error": "In our tests on 28 metals, its plasma frequencies missed the measured ones by 13% in the median and were mostly too high, most of all in the magnets Fe and FeSn, at 1.7 and 2.6 times the measured."}, "notes": ["BoltzTraP2 interpolated the bands from 184 irreducible k-points. The sums over the Fermi surface are at 300 K, without spin–orbit coupling. The plasma frequency is Drude's, unscreened. All electrons are taken to have one mean free path λ, which isn't calculated. Correlations that make electrons heavier are left out."], "values": {"plasma_frequency_eV": 2.62, "rms_fermi_velocity_1e5_m_per_s": 2.65, "resistivity_times_mean_free_path_1e-16_ohm_m2": 20.5, "lowest_plasma_frequency_eV": 2.46, "highest_plasma_frequency_eV": 2.81, "resistivity_times_mean_free_path_along_best_axis_1e-16_ohm_m2": 18.0, "resistivity_times_mean_free_path_along_worst_axis_1e-16_ohm_m2": 22.7}, "structure": {"cell": {"a": 3.918, "b": 7.765, "c": 6.602}, "sites": [["Hf", "2a", 0, 0.0711, 0], ["Hf", "2b", 0.5, 0.4223, 0.053], ["Pd", "2a", 0, 0.3151, 0.3809], ["Zn", "2b", 0.5, 0.1846, 0.6833], ["Ge", "2a", 0, 0.3757, 0.7629], ["Ge", "2b", 0.5, 0.1251, 0.2927]], "relaxed_in": "r²SCAN", "starting_structure": "a calculated one, made by putting other elements into a structure from the Materials Project or the Crystallography Open Database and relaxing it with the learned potential PET-OMat"}, "ground_state": {"method": "r²SCAN", "program": "dft", "energy_above_hull_meV_per_atom": 62, "magnetic_order": "none"}, "notes_on_the_results": {"notes": ["The plasma frequency is 2.81 eV along c, 2.56 along b and 2.46 along a, with a root mean square of 2.62. On their own k-mesh, these sums have 0.62 states per eV and atom at the Fermi level.", "The resistivity times λ is 18.0 × 10⁻¹⁶ Ω m² along c, 21.4 along a and 22.7 along b, with a harmonic mean of 20.5."]}, "run_times": {"this_property": ["r²SCAN single point with band energies, 3 runs (12 atoms, 224 k-points): from 37 s (bands at 75 k-points) to 75 s (bands at 320 k-points) on 16 vCPUs (Intel Xeon), summing to 2.7 min.", "BoltzTraP2, band interpolation and Boltzmann transport, 2 runs (12 atoms, 4 bands): 3 s (75 irreducible k-points) and 3 s (184 irreducible k-points) on 4 vCPUs (AMD EPYC).", "Together these used 44 vCPU-minutes."]}}